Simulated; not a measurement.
{"formula": "Y6MgZn", "space_group": "I4/mmm", "property": "optical response and colour of a metal", "method": {"name": "r²SCAN", "program": "dft", "known_error": "In our tests on 21 metals, its reflectance near 633 nm missed the measured one by 4 percentage points in the median, but by 19 to 28 in copper, TiN and AuAl₂, and in an earlier test by 38 in VN."}, "notes": ["The spectrum is that of independent particles, without local fields or spin–orbit coupling. The free electrons' damping isn't calculated, but taken as 0.1 eV. The transitions between bands are smeared by 0.1 eV, and their lifetimes, which would smooth peaks and dips, are left out.", "A reflectance is a flat surface's at normal incidence, and the colour is that of its mirror reflection in daylight. They and ε are means over polarisations. The film is free-standing and has that mean ε, and the sunlight is AM1.5G. The sphere is far smaller than the wavelength, and a value for a range is a mean over photon energy. The dip is the lowest clear local minimum from 390 to 750 nm, and its place is only rough.", "These are the figures of the magnetic order that is given, and can change much with that order. The plasma energy and colour can be far off if the moments are false.", "The lowest plasmon is taken as the first energy at which ε₁ rises through zero with an ε₂ under 2, or under 5 if that zero is sharp. The strongest peak of energy loss can lie far higher. Over 8 eV ε₁ often grazes zero, so the plasmon can be many eV wide, and another zero could have counted. Its energy hasn't been tested against measurement.", "The remaining notes are on the crystal's structure and ground state.", "r²SCAN can give a metal moments that are too large, or that the real one lacks, and can choose the wrong order."], "values": {"unscreened_plasma_energy_of_free_electrons_eV": 2.34, "least_unscreened_plasma_energy_over_polarisations_eV": 0.98, "polarisation_of_plasmon_and_onset": "across c", "lowest_plasmon_eV": 12.24, "interband_onset_eV": null, "reflectance_percent": {"450 nm": 52, "550 nm": 46, "633 nm": 52, "650 nm": 52}, "permittivity_at_633_nm": {"ε1": -2.2, "ε2": 14}, "dip_in_reflectance": {"wavelength_nm": 520, "reflectance_percent": 44}, "interband_ε2": {"0.5 eV": 51, "0.75 eV": 32, "1 eV": 28, "1.25 eV": 26, "1.5 eV": 22, "2 eV": 14, "3 eV": 11, "5 eV": 3.9}, "plasmonic_quality_−ε1/ε2_at_633_nm": 0.15, "colour_CIELAB": {"L*": 74, "a*": 6, "b*": -4, "C*": 7}, "sunlight_absorbed_by_an_opaque_piece_percent": 45, "daylight_through_a_10_nm_film_percent": 33, "width_of_hyperbolic_range_eV": 0.0, "absorption_of_a_small_sphere_in_water_um2_per_um3": {"400 to 700 nm": 19, "700 to 1350 nm": 6.5}, "mean_interband_ε2_from_800_to_2500_nm": 30}, "structure": {"cell": {"a": 5.216, "c": 17.226}, "sites": [["Y", "4e", 0, 0, 0.2489], ["Y", "8g", 0, 0.5, 0.1084], ["Mg", "2a", 0, 0, 0], ["Zn", "2b", 0, 0, 0.5]], "relaxed_in": "r²SCAN", "starting_structure": "a calculated one from the Alexandria database"}, "ground_state": {"method": "r²SCAN", "program": "dft", "energy_above_hull_meV_per_atom": 55, "magnetic_order": "antiferromagnetic"}, "notes_on_the_results": {"notes": ["The free electrons' plasma energy is 2.34 eV (2.8 across c and 1.0 along c). The plasmon is given for light polarised across c, where the crystal conducts best. That polarisation's ε₁ first rises through zero at 1.16 eV, but with an ε₂ of 23 that is too damped to count as a plasmon. The lowest zero that is sharp, or has little loss, is the plasmon at 12.24 eV.", "For light polarised across c, the ε₂ of the transitions between bands is already over 1 at 0.3 eV, the lowest energy that is looked at, so no onset is given. A clear window, in which it stays under 1 just above the plasmon, is looked for only where the plasmon lies under 5 eV.", "The absorption of a small sphere of it in water has no strong, clear peak between 0.5 and 5 eV, but rises to 108 μm² per μm³ by 5 eV. The sphere's plasmon needs ε₁ near −3.5 and a small ε₂.", "From 0.3 eV, the lowest energy that is looked at, to 1.15 eV, ε₁ is negative for one polarisation and positive for another, and that is the widest of several such stretches. But to count as hyperbolic it has to be larger in size than ε₂ in both, and no such range is 0.05 eV wide. Within that stretch it comes nearest at 0.66 eV, where ε is −16 + 38i across c and 15 + 36i along c."]}, "run_times": {"this_property": ["r²SCAN single point with independent-particle optics (8 atoms, 392 k-points, 196-point k-mesh for the optics, 139 bands, k·p interpolation between the k-points, spin-polarised): 3.4 min on 4 vCPUs (AMD EPYC)."]}}